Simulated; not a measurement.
{"material": "Ca₀.₅Pb₀.₅GeO₃/LaAlO₃ on Ca₀.₅Pb₀.₅GeO₃(001)", "family": "junctions of perovskite oxides", "design": {"substrate": "Ca0.5Pb0.5GeO3", "face": "001", "first": "Ca0.5Pb0.5GeO3", "second": "LaAlO3"}, "junction": "Ca₀.₅Pb₀.₅GeO₃/LaAlO₃ on Ca₀.₅Pb₀.₅GeO₃(001)", "structure": "perovskite", "substrate": "Ca₀.₅Pb₀.₅GeO₃", "face": "(001)", "method": {"program": "dft", "version": "0.2.0 for most permittivities and relaxations of superlattices", "settings": "PAW at 520 eV. Each layer is relaxed in r²SCAN as a strained bulk crystal. Its band edges are those of a dielectric-dependent hybrid, which is PBE0 with its share of exact exchange set once to the inverse of the layer's electronic permittivity in r²SCAN. r²SCAN adds the shifts from a finer k-mesh and from spin–orbit coupling. The potentials at the atoms of an r²SCAN superlattice line up the two layers, whose middles are held while the interfaces relax, and the barriers are the mean of its two interfaces'."}, "check_against_measurements": {"summary": "The barrier for holes was compared with five measured junctions (Schafranek et al., 2011; Treske et al., 2015; Baniecki et al., 2017; Kim et al., 2019; Hoffmann et al., 2026), which are too few for a verdict. Two of the five are photoemission values that their authors think 0.3 and 0.4 eV too small, and two more junctions were left out since laboratories disagree. Its mean error was 0.58 eV in a value, more than the measured values' mean size of 0.34 eV, and 0.43 eV in a change between two junctions, which beats predicting no change (0.73 eV) only through one of the five. Two barriers calculated as 1.1 eV were measured as 0.16 and 0.30 eV, and one calculated as −0.54 eV as 0.15 eV. HSE06, which hadn't been chosen beforehand, did better on the same five, with 0.37 eV in a value and 0.16 eV in a change. The barrier for electrons did worse than predicting no change, with a mean error of 1.2 eV on six junctions, whose values were derived from valence offsets and gaps, or from tunnelling fits that their authors call underestimates (Kim et al., 2017 and 2019; Cho et al., 2021). Alloys and the gaps are unchecked.", "properties": {"barrier for holes": {"bar": "missed, with too few cases, an error in a change of 0.43 eV, against a bar of 0.35 and 0.73 for predicting no change, and an error in a value of 0.58 eV, against a bar of 0.17", "least_change_taken_as_resolved": "0.75 eV"}}, "failed": {"barrier for electrons": "an error in a change of 0.83 eV, against a bar of 0.13 and 0.27 for predicting no change"}}, "warnings": "An alloy is one small ordered cell, the interfaces are undoped, and the atoms don't vibrate. Whether a layer could be grown, or would relax its strain, separate or take another structure, is untested. Each bulk layer keeps a centre of inversion, so a ferroelectric is calculated unpolarised. The superlattice's free planes can polarise. In five junctions with a titanate, barring their moves in the plane changed the r²SCAN line-up by up to 0.05 eV. Relaxed in the DFT code's r²SCAN, eleven alloys' lattice constants lay from 0.1% below to 0.8% above the interpolated ones, so an alloy's strains can be out by that much. Two B cations in equal amounts are in rock-salt order, whose gap may be far from a random alloy's. The layers share an AO plane at one interface and a BO₂ plane at the other, and the barriers are the mean of the two. Those planes leave no charge even where the cations' valences differ, so any electron gas is left out.", "definitions": "The barrier for electrons is the second layer's conduction edge less the first's, and that for holes is the first's valence edge less the second's. Of the four methods, the last is the result, and the only one that the check against measurements speaks of. The substrate only sets the lattice in the plane. Strain is positive under tension, against a lattice that in an alloy is interpolated linearly between calculated ones.", "barriers_from_the_first_layer_into_the_second_eV": {"r²SCAN": {"electrons": 2.495, "holes": 0.772}, "HSE06": {"electrons": 2.476, "holes": 1.055}, "dielectric-dependent hybrid": {"electrons": 2.596, "holes": 1.166}, "that hybrid with spin–orbit coupling": {"electrons": 2.612, "holes": 1.179}}, "calculated_alignment": "straddling (type I)", "layers": [{"material": "Ca₀.₅Pb₀.₅GeO₃", "is_an_ordered_model_of_an_alloy": true, "strains_along_the_cell_vectors_in_the_plane_percent": [0.0, 0.0], "principal_strains_in_the_plane_percent": [-0.0, -0.0], "strain_along_the_growth_percent": -0.03, "mean_bonds_A": {"Ge–O": 1.904}, "mean_B_O_B_angles_degrees": {"in the plane": 168.4, "across the plane": 165.9}, "electronic_permittivity_r2scan": 4.98, "share_of_exact_exchange": 0.201, "orbitals_of_the_edges_r2scan": {"valence": {"O 2s": 0.008, "O 2p": 0.599, "Ge 4p": 0.012, "Pb 6s": 0.379}, "conduction": {"O 2s": 0.173, "O 2p": 0.265, "Ge 4s": 0.556}}, "gap_eV": {"r²SCAN": 0.924, "HSE06": 1.558, "dielectric-dependent hybrid": 1.869, "that hybrid with spin–orbit coupling": 1.842}, "structure_before_relaxing_A": {"symbols": ["O", "O", "O", "O", "O", "O", "O", "O", "O", "O", "O", "O", "Ge", "Ge", "Ge", "Ge", "Ca", "Pb", "Ca", "Pb"], "cell": [[5.351, 0.0, 0.0], [0.0, 5.351, 0.0], [0.0, 0.0, 7.567]], "positions": [[1.203975, 1.471525, -0.189186], [3.879475, 1.203975, 0.189186], [1.471525, 4.147025, -0.189186], [4.147025, 3.879475, 0.189186], [0.267534, 0.0, 1.89175], [2.407966, 2.6755, 1.89175], [1.203975, 1.471525, 3.972686], [3.879475, 1.203975, 3.594314], [1.471525, 4.147025, 3.972686], [4.147025, 3.879475, 3.594314], [-0.267534, 0.0, 5.67525], [2.943034, 2.6755, 5.67525], [0.0, 0.0, 0.0], [2.6755, 2.6755, 0.0], [0.0, 0.0, 3.7835], [2.6755, 2.6755, 3.7835], [2.6755, 0.0, 1.89175], [0.0, 2.6755, 1.89175], [2.6755, 0.0, 5.67525], [0.0, 2.6755, 5.67525]]}, "structure_after_relaxing_A": {"symbols": ["O", "O", "O", "O", "O", "O", "O", "O", "O", "O", "O", "O", "Ge", "Ge", "Ge", "Ge", "Ca", "Pb", "Ca", "Pb"], "cell": [[5.351, 0.0, 0.0], [0.0, 5.351, 0.0], [0.0, 0.0, 7.564824]], "positions": [[1.306179, 1.367042, 7.444246], [3.902214, 1.227481, 0.205237], [1.448786, 4.123519, 7.359587], [4.044821, 3.983958, 0.120578], [0.263342, -0.051311, 1.891206], [2.504416, 2.779082, 1.891206], [1.306179, 1.367042, 3.90299], [3.902214, 1.227481, 3.577175], [1.448786, 4.123519, 3.987649], [4.044821, 3.983958, 3.661834], [5.087658, 0.051311, 5.673618], [2.846584, 2.571918, 5.673618], [-0.0, -0.0, 0.0], [2.6755, 2.6755, 0.0], [-0.0, -0.0, 3.782412], [2.6755, 2.6755, 3.782412], [2.669358, -0.063837, 1.891206], [-0.032497, 2.646718, 1.891206], [2.681642, 0.063837, 5.673618], [0.032497, 2.704282, 5.673618]]}}, {"material": "LaAlO₃", "is_an_ordered_model_of_an_alloy": false, "strains_along_the_cell_vectors_in_the_plane_percent": [-0.22, -0.22], "principal_strains_in_the_plane_percent": [-0.22, -0.22], "strain_along_the_growth_percent": 0.27, "mean_bonds_A": {"Al–O": 1.901}, "mean_B_O_B_angles_degrees": {"in the plane": 169.3, "across the plane": 173.4}, "electronic_permittivity_r2scan": 4.4, "share_of_exact_exchange": 0.227, "orbitals_of_the_edges_r2scan": {"valence": {"O 2p": 0.942, "La 5p": 0.005, "La 5d": 0.048}, "conduction": {"O 2s": 0.063, "O 2p": 0.018, "La 5d": 0.89, "La 4f": 0.029}}, "gap_eV": {"r²SCAN": 4.191, "HSE06": 5.089, "dielectric-dependent hybrid": 5.631, "that hybrid with spin–orbit coupling": 5.633}, "structure_before_relaxing_A": {"symbols": ["O", "O", "O", "O", "O", "O", "O", "O", "O", "O", "O", "O", "Al", "Al", "Al", "Al", "La", "La", "La", "La"], "cell": [[5.351, 0.0, 0.0], [0.0, 5.351, 0.0], [0.0, 0.0, 7.5942]], "positions": [[1.203975, 1.471525, -0.189866], [3.879475, 1.203975, 0.189866], [1.471525, 4.147025, -0.189866], [4.147025, 3.879475, 0.189866], [0.267535, 0.0, 1.89855], [2.407965, 2.6755, 1.89855], [1.471525, 1.203975, 3.986966], [4.147025, 1.471525, 3.607234], [1.203975, 3.879475, 3.986966], [3.879475, 4.147025, 3.607234], [-0.267535, 0.0, 5.69565], [2.943035, 2.6755, 5.69565], [0.0, 0.0, 0.0], [2.6755, 2.6755, 0.0], [0.0, 0.0, 3.7971], [2.6755, 2.6755, 3.7971], [2.6755, 0.0, 1.89855], [0.0, 2.6755, 1.89855], [2.6755, 0.0, 5.69565], [0.0, 2.6755, 5.69565]]}, "structure_after_relaxing_A": {"symbols": ["O", "O", "O", "O", "O", "O", "O", "O", "O", "O", "O", "O", "Al", "Al", "Al", "Al", "La", "La", "La", "La"], "cell": [[5.351, 0.0, 0.0], [0.0, 5.351, 0.0], [0.0, -0.019226, 7.604175]], "positions": [[1.225098, 1.431414, 7.528018], [3.900598, 1.22486, 0.076157], [1.450402, 4.106914, 7.528018], [4.125902, 3.90036, 0.076157], [0.10901, -0.004806, 1.901044], [2.56649, 2.670694, 1.901044], [1.450402, 1.215247, 3.878244], [4.125902, 1.441027, 3.725931], [1.225098, 3.890747, 3.878244], [3.900598, 4.116527, 3.725931], [5.24199, -0.014419, 5.703131], [2.78451, 2.661081, 5.703131], [-0.0, 0.0, -0.0], [2.6755, 2.6755, -0.0], [-0.0, -0.009613, 3.802087], [2.6755, 2.665887, 3.802087], [2.673773, -0.004806, 1.901044], [0.001727, 2.670694, 1.901044], [2.677227, -0.014419, 5.703131], [-0.001727, 2.661081, 5.703131]]}}], "superlattice": {"thicknesses_A": {"Ca₀.₅Pb₀.₅GeO₃": 20.8, "LaAlO₃": 24.7}, "atoms_held": [1, 3, 6, 8, 11, 14, 17, 20, 23, 26, 29, 31, 34, 36, 39, 42, 45, 48, 51, 53, 56, 59, 63, 66, 70, 73, 76, 79, 82, 85, 89, 92, 95, 98, 102, 105, 108, 111, 115, 118], "structure_before_relaxing_A": {"symbols": ["O", "O", "O", "O", "O", "O", "O", "O", "O", "O", "O", "O", "O", "O", "O", "O", "O", "O", "O", "O", "O", "O", "O", "O", "O", "O", "O", "O", "O", "O", "O", "O", "O", "Ge", "Ge", "Ge", "Ge", "Ge", "Ge", "Ge", "Ge", "Ge", "Ge", "Ge", "Ca", "Ca", "Ca", "Pb", "Pb", "Pb", "Ca", "Ca", "Pb", "Pb", "Pb", "O", "O", "O", "O", "O", "O", "O", "O", "O", "O", "O", "O", "O", "O", "O", "O", "O", "O", "O", "O", "O", "O", "O", "O", "O", "O", "O", "O", "O", "O", "O", "O", "O", "O", "O", "O", "O", "O", "O", "Al", "Al", "Al", "Al", "Al", "Al", "Al", "Al", "Al", "Al", "Al", "Al", "Al", "La", "La", "La", "La", "La", "La", "La", "La", "La", "La", "La", "La", "La"], "cell": [[5.351, 0.0, 0.0], [0.0, 5.351, 0.0], [0.0, -0.062484, 45.516835]], "positions": [[1.306179, 1.304558, 45.396257], [1.306179, 1.367042, 7.444246], [1.306179, 1.367042, 15.00907], [3.902214, 1.227481, 7.770061], [3.902214, 1.227481, 15.334885], [1.448786, 4.061034, 45.311598], [1.448786, 4.123519, 7.359587], [1.448786, 4.123519, 14.924411], [4.044821, 3.983958, 7.685402], [4.044821, 3.983958, 15.250226], [0.263342, 5.299689, 1.891206], [0.263342, 5.299689, 9.45603], [0.263342, 5.299689, 17.020854], [2.504416, 2.779082, 1.891206], [2.504416, 2.779082, 9.45603], [2.504416, 2.779082, 17.020854], [1.306179, 1.367042, 3.90299], [1.306179, 1.367042, 11.467814], [1.306179, 1.367042, 19.032638], [3.902214, 1.227481, 3.577175], [3.902214, 1.227481, 11.141999], [3.902214, 1.227481, 18.706823], [1.448786, 4.123519, 3.987649], [1.448786, 4.123519, 11.552473], [1.448786, 4.123519, 19.117297], [4.044821, 3.983958, 3.661834], [4.044821, 3.983958, 11.226658], [4.044821, 3.983958, 18.791482], [5.087658, 0.051311, 5.673618], [5.087658, 0.051311, 13.238442], [2.846584, 2.571918, 5.673618], [2.846584, 2.571918, 13.238442], [2.846584, 2.571918, 20.803266], [0.0, 0.0, 0.0], [0.0, 0.0, 7.564824], [0.0, 0.0, 15.129648], [2.6755, 2.6755, 7.564824], [2.6755, 2.6755, 15.129648], [0.0, 0.0, 3.782412], [0.0, 0.0, 11.347236], [0.0, 0.0, 18.91206], [2.6755, 2.6755, 3.782412], [2.6755, 2.6755, 11.347236], [2.6755, 2.6755, 18.91206], [2.669358, 5.287163, 1.891206], [2.669358, 5.287163, 9.45603], [2.669358, 5.287163, 17.020854], [5.318503, 2.646718, 1.891206], [5.318503, 2.646718, 9.45603], [5.318503, 2.646718, 17.020854], [2.681642, 0.063837, 5.673618], [2.681642, 0.063837, 13.238442], [0.032497, 2.704282, 5.673618], [0.032497, 2.704282, 13.238442], [0.032497, 2.704282, 20.803266], [1.225098, 1.445833, 22.628153], [1.225098, 1.426607, 30.232328], [1.225098, 1.407381, 37.836503], [3.900598, 1.220053, 22.780467], [3.900598, 1.200827, 30.384642], [3.900598, 1.181601, 37.988817], [3.900598, 1.22486, 0.076157], [1.450402, 4.121333, 22.628153], [1.450402, 4.102107, 30.232328], [1.450402, 4.082881, 37.836503], [4.125902, 3.895553, 22.780467], [4.125902, 3.876327, 30.384642], [4.125902, 3.857101, 37.988817], [4.125902, 3.90036, 0.076157], [0.10901, -0.009613, 24.605354], [0.10901, -0.028839, 32.209529], [0.10901, -0.048065, 39.813704], [2.56649, 2.665887, 24.605354], [2.56649, 2.646661, 32.209529], [2.56649, 2.627435, 39.813704], [1.450402, 1.21044, 26.582554], [1.450402, 1.191214, 34.186729], [1.450402, 1.171988, 41.790904], [4.125902, 1.43622, 26.430241], [4.125902, 1.416994, 34.034416], [4.125902, 1.397768, 41.638591], [1.225098, 3.88594, 26.582554], [1.225098, 3.866714, 34.186729], [1.225098, 3.847488, 41.790904], [3.900598, 4.11172, 26.430241], [3.900598, 4.092494, 34.034416], [3.900598, 4.073268, 41.638591], [5.24199, 0.0, 20.803266], [5.24199, -0.019226, 28.407441], [5.24199, -0.038452, 36.011616], [5.24199, -0.057678, 43.615791], [2.78451, 2.656274, 28.407441], [2.78451, 2.637048, 36.011616], [2.78451, 2.617822, 43.615791], [0.0, -0.004807, 22.70431], [0.0, -0.024033, 30.308485], [0.0, -0.043259, 37.91266], [2.6755, 2.670693, 22.70431], [2.6755, 2.651467, 30.308485], [2.6755, 2.632241, 37.91266], [2.6755, 2.6755, 0.0], [0.0, -0.01442, 26.506397], [0.0, -0.033646, 34.110572], [0.0, -0.052872, 41.714747], [2.6755, 2.66108, 26.506397], [2.6755, 2.641854, 34.110572], [2.6755, 2.622628, 41.714747], [2.673773, -0.009613, 24.605354], [2.673773, -0.028839, 32.209529], [2.673773, -0.048065, 39.813704], [0.001727, 2.665887, 24.605354], [0.001727, 2.646661, 32.209529], [0.001727, 2.627435, 39.813704], [2.677227, 0.0, 20.803266], [2.677227, -0.019226, 28.407441], [2.677227, -0.038452, 36.011616], [2.677227, -0.057678, 43.615791], [5.349273, 2.656274, 28.407441], [5.349273, 2.637048, 36.011616], [5.349273, 2.617822, 43.615791]]}, "structure_after_relaxing_A": {"symbols": ["O", "O", "O", "O", "O", "O", "O", "O", "O", "O", "O", "O", "O", "O", "O", "O", "O", "O", "O", "O", "O", "O", "O", "O", "O", "O", "O", "O", "O", "O", "O", "O", "O", "Ge", "Ge", "Ge", "Ge", "Ge", "Ge", "Ge", "Ge", "Ge", "Ge", "Ge", "Ca", "Ca", "Ca", "Pb", "Pb", "Pb", "Ca", "Ca", "Pb", "Pb", "Pb", "O", "O", "O", "O", "O", "O", "O", "O", "O", "O", "O", "O", "O", "O", "O", "O", "O", "O", "O", "O", "O", "O", "O", "O", "O", "O", "O", "O", "O", "O", "O", "O", "O", "O", "O", "O", "O", "O", "O", "Al", "Al", "Al", "Al", "Al", "Al", "Al", "Al", "Al", "Al", "Al", "Al", "Al", "La", "La", "La", "La", "La", "La", "La", "La", "La", "La", "La", "La", "La"], "cell": [[5.351, 0.0, 0.0], [0.0, 5.351, 0.0], [0.0, -0.062484, 45.516835]], "positions": [[1.272431, 1.306014, 45.351349], [1.306179, 1.367042, 7.444246], [1.289904, 1.382759, 15.017486], [3.902214, 1.227481, 7.770061], [3.890877, 1.216796, 15.320809], [1.378793, 4.012263, 45.318125], [1.448786, 4.123519, 7.359587], [1.462182, 4.13828, 14.932476], [4.044821, 3.983958, 7.685402], [4.058493, 3.969363, 15.24258], [0.24882, 5.295034, 1.899857], [0.263342, 5.299689, 9.45603], [0.237274, 5.30437, 17.006674], [2.531422, 2.762403, 1.906967], [2.504416, 2.779082, 9.45603], [2.521251, 2.753601, 17.007619], [1.283964, 1.385823, 3.892978], [1.306179, 1.367042, 11.467814], [1.423299, 1.241188, 18.980329], [3.890654, 1.204823, 3.590542], [3.902214, 1.227481, 11.141999], [3.991477, 1.306066, 18.743139], [1.470348, 4.150691, 3.983393], [1.448786, 4.123519, 11.552473], [1.340882, 4.006286, 19.05172], [4.074228, 3.966109, 3.66648], [4.044821, 3.983958, 11.226658], [3.925209, 4.092846, 18.796529], [5.090115, 0.053314, 5.681703], [5.087658, 0.051311, 13.238442], [2.843032, 2.57163, 5.669696], [2.846584, 2.571918, 13.238442], [2.787549, 2.633773, 20.769293], [-0.008062, -0.006233, 0.026286], [0.0, 0.0, 7.564824], [-0.00517, 0.00166, 15.122084], [2.6755, 2.6755, 7.564824], [2.678444, 2.6766, 15.123125], [0.001553, 0.001991, 3.795202], [0.0, 0.0, 11.347236], [-0.001852, -0.011402, 18.89484], [2.675882, 2.677632, 3.763426], [2.6755, 2.6755, 11.347236], [2.672008, 2.665307, 18.896868], [2.671958, 5.286054, 1.928835], [2.669358, 5.287163, 9.45603], [2.657108, 5.312276, 17.006391], [5.326161, 2.651991, 1.887671], [5.318503, 2.646718, 9.45603], [5.325561, 2.656156, 17.017325], [2.682636, 0.073028, 5.679667], [2.681642, 0.063837, 13.238442], [0.031618, 2.707762, 5.671967], [0.032497, 2.704282, 13.238442], [0.014427, 2.670576, 20.917541], [1.323003, 1.344728, 22.684144], [1.225098, 1.426607, 30.232328], [1.23249, 1.397576, 37.836897], [3.962137, 1.269188, 22.831561], [3.900598, 1.200827, 30.384642], [3.908886, 1.188603, 38.002679], [3.922098, 1.219326, 0.100591], [1.407364, 4.065381, 22.652513], [1.450402, 4.102107, 30.232328], [1.442786, 4.07393, 37.822668], [4.045795, 3.97309, 22.81014], [4.125902, 3.876327, 30.384642], [4.117249, 3.862845, 37.988589], [4.062168, 3.969842, 0.004594], [0.113886, -0.032427, 24.630026], [0.10901, -0.028839, 32.209529], [0.123585, -0.070541, 39.80559], [2.562758, 2.67399, 24.629775], [2.56649, 2.646661, 32.209529], [2.547599, 2.643618, 39.812093], [1.433088, 1.227539, 26.596037], [1.450402, 1.191214, 34.186729], [1.413936, 1.196228, 41.78043], [4.111967, 1.418901, 26.432398], [4.125902, 1.416994, 34.034416], [4.093674, 1.359831, 41.59699], [1.244537, 3.901938, 26.607239], [1.225098, 3.866714, 34.186729], [1.249673, 3.873802, 41.820191], [3.921209, 4.090758, 26.450747], [3.900598, 4.092494, 34.034416], [3.932042, 4.036792, 41.63361], [5.217276, 0.012785, 20.769768], [5.239031, -0.015075, 28.415962], [5.24199, -0.038452, 36.011616], [5.203803, -0.025527, 43.610693], [2.789066, 2.649692, 28.416066], [2.78451, 2.637048, 36.011616], [2.811248, 2.576498, 43.620948], [0.004197, -0.009679, 22.742641], [0.0, -0.024033, 30.308485], [0.002424, -0.04748, 37.907795], [2.678318, 2.663346, 22.742369], [2.6755, 2.651467, 30.308485], [2.672615, 2.633151, 37.910525], [2.667732, 2.663826, 0.030156], [0.001621, -0.017306, 26.521348], [0.0, -0.033646, 34.110572], [-0.003147, -0.055945, 41.688908], [2.676476, 2.661644, 26.521393], [2.6755, 2.641854, 34.110572], [2.672481, 2.614214, 41.714266], [2.674711, -0.007034, 24.626936], [2.673773, -0.028839, 32.209529], [2.674483, -0.05408, 39.810796], [0.001118, 2.668421, 24.613991], [0.001727, 2.646661, 32.209529], [-0.000199, 2.622414, 39.807055], [2.674271, -0.007636, 20.864985], [2.677451, -0.018955, 28.41104], [2.677227, -0.038452, 36.011616], [2.667378, -0.062198, 43.614317], [5.348666, 2.655813, 28.408692], [5.349273, 2.637048, 36.011616], [5.337265, 2.61358, 43.600272]]}}, "run_times": ["r²SCAN relaxation of a strained layer in the DFT code, 4 runs (20 atoms): 13 to 101 s each on 16 vCPUs (AMD EPYC, Intel Xeon).", "r²SCAN bands and permittivity of a strained layer in the DFT code, 2 runs (20 atoms): 77 to 120 s each on 16 vCPUs (Intel Xeon).", "r²SCAN, HSE06, dielectric-dependent hybrid and spin–orbit levels of a strained layer in the DFT code, 2 runs (20 atoms): 94 to 152 s each on 16 vCPUs (AMD EPYC, Intel Xeon).", "r²SCAN relaxation of the superlattice (120 atoms): 202 s on 16 vCPUs (Intel Xeon)."]}